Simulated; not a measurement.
{"formula": "VMnRuZn", "space_group": "F-43m", "property": "relaxed structure and formation energy", "method": {"name": "r²SCAN", "program": "dft", "known_error": "On magnetic metals in our tests, it missed measured formation enthalpies by 0.08 eV per atom and volumes by 2% on average. Its competing phases and elements may have used any of our builds. Put on one zero, their energies agreed within 0.13 meV per atom in nine of ten, but about one magnetic run in fifty ended in another state."}, "notes": ["A learned potential took the relaxation's first steps, and DFT finished it. No distortion of lower symmetry was looked for, except any that an order of spins or orbitals brings, so the crystal may be unstable against one.", "The hull is built from a list of measured and predicted phases of these elements, in the same method. Most of those were relaxed by a learned potential and then loosely by DFT, which in a few left the potential's cell as it was.", "In our tests the cohesive energies of 22 transition metals missed by 0.4 eV per atom on average, and a compound carries its elements' errors in proportion.", "The states at the Fermi level are averaged over about 0.1 eV.", "Our list of phases has no other structure of this formula, so none was compared.", "r²SCAN can give a metal moments that are too large, or that the real one lacks, and can choose the wrong order."], "structure": {"cell": {"a": 5.978}, "sites": [["V", "4a", 0, 0, 0], ["Mn", "4c", 0.25, 0.25, 0.25], ["Ru", "4d", 0.75, 0.75, 0.75], ["Zn", "4b", 0.5, 0.5, 0.5]], "relaxed_in": "r²SCAN", "before_relaxation": {"source": "a calculated one from the Open Quantum Materials Database", "space_group": "F-43m", "cell": {"a": 5.942}, "sites": [["V", "4a", 0, 0, 0], ["Mn", "4c", 0.25, 0.25, 0.25], ["Ru", "4d", 0.75, 0.75, 0.75], ["Zn", "4b", 0.5, 0.5, 0.5]]}}, "values": {"formation_energy_eV_per_atom": -0.226, "energy_above_hull_meV_per_atom": 65, "cohesive_energy_eV_per_atom": 4.14, "band_gap_eV": 0.0, "states_at_fermi_level_per_eV_per_atom": 0.72, "unenhanced_sommerfeld_coefficient_mJ_per_K2_per_mol_of_atoms": 1.7, "density_g_per_cm3": 8.47, "volume_Å3_per_atom": 13.35, "magnetic_order": "ferrimagnetic", "kind_of_order_is_decided_in_this_method": true, "net_moment_μB_per_formula_unit": 2.11, "dimensions_of_bonding": 3, "is_polar": false, "nearest_neighbours_Å": {"Mn–Zn": 2.59, "V–Mn": 2.59, "V–Ru": 2.59}, "neighbours": {"V": "4 Mn at 2.59 Å, 4 Ru at 2.59 Å and 6 Zn at 2.99 Å", "Mn": "4 V at 2.59 Å, 4 Zn at 2.59 Å and 6 Ru at 2.99 Å", "Ru": "4 V at 2.59 Å, 4 Zn at 2.59 Å and 6 Mn at 2.99 Å", "Zn": "4 Mn at 2.59 Å, 4 Ru at 2.59 Å and 6 V at 2.99 Å"}, "lowest_mixture_of_other_formulas": [{"formula": "VMn2Zn", "space_group": "P4/mmm", "share_of_atoms": 0.429, "formation_energy_eV_per_atom": -0.254, "structure_is_from": "our own calculations"}, {"formula": "V2Ru3Zn", "space_group": "P4/mmm", "share_of_atoms": 0.429, "formation_energy_eV_per_atom": -0.37, "structure_is_from": "OQMD"}, {"formula": "RuZn3", "space_group": "I4/mmm", "share_of_atoms": 0.095, "formation_energy_eV_per_atom": -0.175, "structure_is_from": "the Materials Project"}, {"formula": "Mn3Ru", "space_group": "P4/mmm", "share_of_atoms": 0.048, "formation_energy_eV_per_atom": -0.151, "structure_is_from": "our own calculations"}], "energy_above_that_mixture_meV_per_atom": 65}, "notes_on_the_results": {"notes": ["The formation energy is relative to bcc V, antiferromagnetic δ-Mn (lower in r²SCAN than its usual form), hcp Ru and hcp Zn."]}, "run_times": {"relaxation_and_ground_state": ["The learned potential PET-OMat, first guess at the structure, which DFT may not use (4 atoms): 9 s on 4 vCPUs (AMD EPYC).", "r²SCAN single point (4 atoms, 6×6×6 k-mesh, spin-polarised): 19 s on 4 vCPUs (Intel Xeon).", "r²SCAN relaxation (4 atoms, 9×9×9 k-mesh, spin-polarised, 5 steps): 14 s on 4 vCPUs (Intel Xeon).", "r²SCAN relaxation, 2 runs (spin-polarised): 11 s (4 atoms, 16×16×16 k-mesh, 5 steps) and 14 s (8 atoms, 392 k-points, 7 steps) on 16 vCPUs (Intel Xeon).", "r²SCAN single point, 9 runs (spin-polarised): from 9 s (4 atoms, 9×9×9 k-mesh, light settings) to 55 s (8 atoms, 864 k-points) on 4 vCPUs (Intel Xeon), summing to 3.7 min.", "r²SCAN single point (16 atoms, 256 k-points, spin-polarised, light settings): 17 s on 16 vCPUs (Intel Xeon).", "r²SCAN single point with band energies (4 atoms, 16×16×16 k-mesh, bands at 145 k-points, spin-polarised): 31 s on 4 vCPUs (Intel Xeon).", "Together these used 31 vCPU-minutes."]}}